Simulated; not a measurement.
{"formula": "BaAu2ZnIn", "space_group": "I-4m2", "property": "optical response and colour of a metal", "method": {"name": "r²SCAN", "program": "dft", "known_error": "In our tests on 21 metals, its reflectance near 633 nm missed the measured one by 4 percentage points in the median, but by 19 to 28 in copper, TiN and AuAl₂, and in an earlier test by 38 in VN."}, "notes": ["The spectrum is that of independent particles, without local fields or spin–orbit coupling. The free electrons' damping isn't calculated, but taken as 0.1 eV. The transitions between bands are smeared by 0.1 eV, and their lifetimes, which would smooth peaks and dips, are left out.", "A reflectance is a flat surface's at normal incidence, and the colour is that of its mirror reflection in daylight. They and ε are means over polarisations. The film is free-standing and has that mean ε, and the sunlight is AM1.5G. The sphere is far smaller than the wavelength, and a value for a range is a mean over photon energy. The dip is the lowest clear local minimum from 390 to 750 nm, and its place is only rough.", "r²SCAN puts the filled d bands of Au too high, so any transitions from them begin too low, in a true metal by some tenths of an eV.", "The lowest plasmon is taken as the first energy at which ε₁ rises through zero with an ε₂ under 2, or under 5 if that zero is sharp. The strongest peak of energy loss can lie far higher. Over 8 eV ε₁ often grazes zero, so the plasmon can be many eV wide, and another zero could have counted. Its energy hasn't been tested against measurement."], "values": {"unscreened_plasma_energy_of_free_electrons_eV": 5.12, "least_unscreened_plasma_energy_over_polarisations_eV": 3.96, "polarisation_of_plasmon_and_onset": "across c", "lowest_plasmon_eV": 8.17, "interband_onset_eV": null, "reflectance_percent": {"450 nm": 58, "550 nm": 67, "633 nm": 64, "650 nm": 63}, "permittivity_at_633_nm": {"ε1": -9.6, "ε2": 18}, "dip_in_reflectance": {"wavelength_nm": 660, "reflectance_percent": 63}, "interband_ε2": {"0.5 eV": 47, "0.75 eV": 27, "1 eV": 25, "1.25 eV": 30, "1.5 eV": 24, "2 eV": 17, "3 eV": 7.5, "5 eV": 5.4}, "plasmonic_quality_−ε1/ε2_at_633_nm": 0.53, "colour_CIELAB": {"L*": 85, "a*": -3, "b*": 7, "C*": 8}, "sunlight_absorbed_by_an_opaque_piece_percent": 33, "daylight_through_a_10_nm_film_percent": 30, "width_of_hyperbolic_range_eV": 0.0, "absorption_of_a_small_sphere_in_water_um2_per_um3": {"400 to 700 nm": 24, "700 to 1350 nm": 5.1}, "mean_interband_ε2_from_800_to_2500_nm": 29}, "structure": {"cell": {"a": 4.54, "c": 11.975}, "sites": [["Ba", "2a", 0, 0, 0], ["Au", "4e", 0, 0, 0.3801], ["Zn", "2c", 0, 0.5, 0.25], ["In", "2d", 0, 0.5, 0.75]], "relaxed_in": "r²SCAN", "starting_structure": "a calculated one from the Alexandria database"}, "ground_state": {"method": "r²SCAN", "program": "dft", "energy_above_hull_meV_per_atom": 32, "magnetic_order": "none"}, "notes_on_the_results": {"notes": ["The free electrons' plasma energy is 5.12 eV (5.6 across c and 4.0 along c). The plasmon is given for light polarised across c, where the crystal conducts best. That polarisation's ε₁ first rises through zero at 4.07 eV, but with an ε₂ of 3.8 that is too damped to count as a plasmon. With such a loss a zero counts only if its width is under a fifth of its energy, and this one's width is 1.65 eV. The lowest zero that is sharp, or has little loss, is the plasmon at 8.17 eV. By axis, the lowest plasmons are: none under 8 eV (a zero at 4.07 eV is too damped) across c and 7.40 eV (a zero at 0.79 eV is too damped) along c.", "Up to 8 eV, the mean ε₂ of the transitions between bands has a local peak of 5.7 at 4.8 eV. For light polarised across c, the ε₂ of the transitions between bands is already over 1 at 0.3 eV, the lowest energy that is looked at, so no onset is given. A clear window, in which it stays under 1 just above the plasmon, is looked for only where the plasmon lies under 5 eV.", "At 633 nm, depending on the polarisation, it reflects 61% across c and 69% along c, a contrast of 8 points.", "Between 0.5 and 5 eV, a small sphere of it in water absorbs with its most prominent peak at 3.72 eV, where its cross-section for each volume is 93 μm² per μm³ and ε is −2.4 + 3.7i for the polarisation that absorbs most. The sphere's plasmon needs ε₁ near −3.5 and a small ε₂.", "From 7.40 eV to 8 eV, the highest that is looked at, ε₁ is negative for one polarisation and positive for another, and that is the widest of several such stretches. But to count as hyperbolic it has to be larger in size than ε₂ in both, and no such range is 0.05 eV wide. Within that stretch it comes nearest at 7.74 eV, where ε is −0.53 + 2.4i across c and 0.44 + 2.0i along c."]}, "run_times": {"this_property": ["r²SCAN single point with independent-particle optics (5 atoms, 512 k-points, 79 bands, k·p interpolation between the k-points): 60 s on 4 vCPUs (AMD EPYC)."]}}